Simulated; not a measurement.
{"formula": "BaCa2PtO5", "space_group": "Immm", "property": "effective masses", "method": {"name": "r²SCAN without spin–orbit coupling or phonons, as the bare bands' conductivity masses, averaged over each edge's carriers at 300 K", "program": "The DFT code and BoltzTraP2 26.3.1"}, "notes": ["A carrier's mass is the harmonic mean over directions.", "The distance to the next band is the least at one k-point, among the states within 0.1 eV of the edge.", "Spin–orbit coupling on its heavy atoms can change the masses markedly.", "Values are capped at 50 mₑ. A heavier mass is only rough, and the interpolation's noise can make it far too light.", "Coordinates of k are in the reciprocal axes of the conventional cell."], "caution": "Some of these results are doubtful; see the notes after them.", "structure": {"cell": {"a": 3.919, "b": 5.79, "c": 11.159}, "sites": [["Ba", "2a", 0, 0, 0], ["Ca", "4j", 0.5, 0, 0.2876], ["Pt", "2c", 0.5, 0.5, 0], ["O", "2d", 0.5, 0, 0.5], ["O", "8l", 0, 0.2346, 0.3639]], "relaxed_in": "r²SCAN", "starting_structure": "a calculated one from the Alexandria database"}, "values": {"electron_mass_mₑ": 0.34, "electron_masses_by_direction_mₑ": {"along a": 0.12, "along c": 3.6, "along b": 4.9}, "electron_density_of_states_mass_mₑ": 1.1, "effective_density_of_conduction_states_at_300_K_per_cm3": 2.7e+19, "conduction_bottom_at": "Γ", "distance_to_the_next_conduction_band_eV": 2.21, "hole_mass_mₑ": 1.5, "hole_masses_by_direction_mₑ": {"along a": 0.64, "along b": 2.0, "along c": "over 50"}, "hole_density_of_states_mass_mₑ": 4.2, "effective_density_of_valence_states_at_300_K_per_cm3": 2.1e+20, "valence_top_at": "zone-boundary point k = (0.5, 0, 0.5)", "distance_to_the_next_valence_band_eV": 0.13}, "ground_state": {"method": "r²SCAN", "program": "dft", "energy_above_hull_meV_per_atom": 33, "magnetic_order": "none"}, "notes_on_the_results": {"notes": ["Holes, whose edge lies at the zone-boundary point k = (0.5, 0, 0.5): 0.64 mₑ along a, 2.05 along b and 390 along c, with a harmonic mean of 1.47. Their density-of-states mass, with all bands and valleys, is 4.18 mₑ. At the edge's own wavevector, the next band lies 0.20 eV lower. Among the states within 0.1 eV of the edge, that vertical distance falls to about 0.13 eV.", "The gap of these bands, 0.31 eV, is well under HSE06's with spin–orbit coupling, 1.59, so a light band's mass is probably too light.", "The remaining notes are on the crystal's structure and ground state.", "In r²SCAN, a gap as narrow as this crystal's is often half the real one, or less."], "on_the_method": {"known_error": "These bands' gap is far from HSE06's, which our tests don't cover, and a light band's mass can then be off by a factor of two or more."}}, "run_times": {"this_property": ["r²SCAN single point with band energies, 3 runs (9 atoms, 192 k-points): from 11 s (bands at 1 k-point) to 24 s (bands at 128 k-points) on 4 vCPUs (AMD EPYC), summing to 51 s.", "r²SCAN single point with band energies, 4 runs (9 atoms, 192 k-points): from 13 s (bands at 276 k-points) to 16 s (bands at 245 k-points) on 16 vCPUs (AMD EPYC), summing to 59 s.", "BoltzTraP2, band interpolation and Boltzmann transport (9 atoms, 4 bands, 686 irreducible k-points): 55 s on 4 vCPUs (AMD EPYC).", "Together these used 23 vCPU-minutes."]}}